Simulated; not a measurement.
{"formula": "Sc4NiZn", "space_group": "F-43m", "property": "magnetic ground state among collinear orders", "method": {"name": "r²SCAN", "program": "dft", "known_error": "On metals with no moment on V to Ni or in an f shell in our tests, it told rightly whether a magnet has a net moment or is an antiferromagnet in 4 of 7, gave moments to 7 of 18 that have no magnetic order, and made weak magnets' moments several times too large. Its competing phases and elements may have used any of our builds. Put on one zero, their energies agreed within 0.13 meV per atom in nine of ten, but about one magnetic run in fifty ended in another state."}, "notes": ["The moments are spins alone, and a site's is that within a sphere whose radius is about 0.4 of its atom's shortest bond.", "A label such as Sc1 counts that element's sites, in the structure's order.", "The polarisation is averaged over about 0.1 eV."], "caution": "Some of these results are doubtful; see the notes after them.", "values": {"magnetic_order": "ferromagnetic", "kind_of_order_is_decided_in_this_method": false, "net_moment_μB_per_formula_unit": 1.0, "magnetisation_T": 0.099, "site_moments_μB": {"Sc1": 0.11, "Sc2": 0.17, "Sc3": 0.08}, "spin_polarisation_at_fermi_level_percent": 12, "list_of_orders": [{"order": "parallel spins", "energy_meV_per_magnetic_atom": 0}, {"order": "no moments", "energy_meV_per_magnetic_atom": 2.7}]}, "structure": {"cell": {"a": 12.361}, "sites": [["Sc", "16e", 0.1048, 0.1048, 0.1048], ["Sc", "24f", 0.3137, 0, 0], ["Sc", "24g", 0.5604, 0.25, 0.25], ["Ni", "16e", 0.8949, 0.8949, 0.8949], ["Zn", "16e", 0.3289, 0.3289, 0.3289]], "relaxed_in": "r²SCAN", "starting_structure": "a calculated one from the Alexandria database"}, "ground_state": {"method": "r²SCAN", "program": "dft", "energy_above_hull_meV_per_atom": 7}, "notes_on_the_results": {"notes": ["By their coarse meshes of k-points, the list's energies can be several meV off.", "The magnetic order is undecided, since the lowest states are too close to rank with confidence. One of them has no moments, and the values are for another. DFT often gives a metal weak moments that the real one lacks, so this one's may not be real.", "No state is clearly lower than this one, of those found from 11 collinear starts. The list's distances and energies, per magnetic atom, are from rougher runs with fewer k-points, on the structure relaxed from parallel spins. With the full k-points, and relaxed only where that promised a gain, the best other state lies 3.0 meV per magnetic atom higher. One rougher run, whose opposed spins are slight within the atomic spheres, ended 2.5 meV per magnetic atom above parallel spins, and isn't counted among the other states. The atoms that count as magnetic here are 5/8 of the Sc."]}}